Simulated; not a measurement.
{"reaction": "Mg(nPr)2 → MgH(nPr) + propene", "what": "β-Hydride elimination from nPr in dipropylmagnesium, in the gas", "ligands": {"nPr": "propyl"}, "about": "Each species is calculated as one uncharged molecule in vacuum, in its lowest form found, whatever its form in a real solid, liquid or vapour. Molecules are chosen to fill series, and some have never been made.", "series": ["β-Hydride elimination from nPr in M(nPr)2, in the gas", "β-Hydride elimination from X in MgX2, in the gas"], "method": {"program": "The DFT code, in Gaussian basis sets, with all electrons and scalar relativity (X2C).", "structures": "Shapes, conformers and spins were searched with the learned potential OrbMol-v2. The lowest few of each spin were then relaxed in PBE0-D3(BJ), which also gave the harmonic vibrations. That used x2c-TZVPPall on C and H, and the energies' basis on other atoms.", "energies": "Single points on those structures, each with a search for lower electronic states, in x2c-TZVPPall (quadruple zeta from K on) with added diffuse functions, and with no counterpoise correction. Open shells are unrestricted, and so is a singlet where that lowers it. Each species has the spin that is lowest in ωB97M-V, which is the main method. ωB97M(2) is a double hybrid.", "CCSD(T)": "On restricted Hartree–Fock orbitals, in x2c-TZVPPall, plus MP2's change on going to x2c-QZVPPall with added diffuse functions. Hf to Hg instead have cc-pwCVTZ-PP and cc-pwCVQZ-PP, with core potentials. The valence is correlated, with any shells just under it, and the rest is frozen. It isn't extrapolated to a complete basis.", "thermal_terms": "An ideal gas at 1 bar, of rigid rotors with PBE0-D3(BJ)'s unscaled harmonic vibrations. The entropy of modes under about 100 cm⁻¹ is damped by Grimme's formula. Only one conformer counts, so entropies and free energies of floppy molecules are rough. All the methods share these terms, and the spin–orbit shift.", "charges_and_bond_orders": "Intrinsic charges and spin populations come from the DFT code's own form of intrinsic atomic orbitals, and bond orders are Wiberg–Mayer indices in similar orbitals.", "spin_orbit_coupling": "Only degenerate radicals' first-order lowering is counted, from their PBE0 orbitals, or for a free atom from the DFT code's built-in PBE atom."}, "check_against_measurements": "This kind of step is unchecked, as the check had no such case. On 16 measured enthalpies of reductive elimination (of H2, CH4, SiH4 or a halogen, mostly from groups 13 and 14), ωB97M-V is off by a mean of 11 kJ/mol (3.7%), and passes the marks that were set beforehand.", "check_of_the_search": "Of 139 random reactions that were searched again, with 2.5 times the effort and other random starts, 0 of 263 species and 2 of 32 saddles came out over 4 kJ/mol lower. The largest fall in a barrier was 41 kJ/mol (13%). The reaction enthalpies moved by a mean of 0.1 kJ/mol (0.04%). That leaves out 1 whose repeat hadn't ended.", "products_less_reactants": {"enthalpy_at_298_K_kJ_per_mol": {"ωB97M-V": 87.3, "PBE0-D3(BJ)": 100.0, "r²SCAN-D4": 91.1, "ωB97M(2)": 89.7, "CCSD(T)": 88.5}, "agreement": "The 5 values agree on its sign. They span 13 kJ/mol, or 14% of ωB97M-V's.", "its_parts_kJ_per_mol": {"ωB97M-V electronic energy": 105.3, "spin–orbit shift": 0.0, "PBE0-D3(BJ) zero-point energy": -19.2, "heating to 298 K": 1.2}, "PBE0-D3(BJ)_entropy_at_298_K_J_per_mol_K": 170, "ωB97M-V_Gibbs_energy_at_1_bar_kJ_per_mol": {"298 K": 37, "500 K": -1, "700 K": -39}, "D3(BJ)_dispersion's_part_of_PBE0's_value_kJ_per_mol": 9.7}, "barrier": {"path": "One step, in the reactant's spin, in which a hydrogen moves from the ligand's β carbon to the centre, through a four-membered ring. No other mechanism was searched, and one may be faster.", "search": "It's the lowest found in 32 tries with the learned potential OrbMol-v2, refined in PBE0-D3(BJ). Only the potential's own saddle, which lies close by, was followed downhill to both sides.", "check_against_measurements": "This reaction counts as unchecked, as the check had too few cases like it. A check on 9 measured activation energies (of β-hydride elimination from alkyls of B, Al and Ga, and of the decay of SiH4, Si2H6 and GeH4) missed its marks, as only 5 gave a saddle in PBE0. With ωB97M-V added for such saddles, 9 of the same cases give one, and ωB97M-V is off by a mean of 10 kJ/mol (6.3%), and most on Si2H6, whose saddle lies under its products. Its changes between like molecules are 83% off, and too few are clear for a verdict.", "from_the_separate_reactants_to_the_saddle_without_tunnelling": {"enthalpy_at_298_K_kJ_per_mol": {"ωB97M-V": 129.4, "PBE0-D3(BJ)": 122.7, "r²SCAN-D4": 107.5, "ωB97M(2)": 134.3, "CCSD(T)": 131.0}, "agreement": "The 5 values agree on its sign. They span 27 kJ/mol, or 21% of ωB97M-V's.", "its_parts_kJ_per_mol": {"ωB97M-V electronic energy": 144.7, "spin–orbit shift": 0.0, "PBE0-D3(BJ) zero-point energy": -14.1, "heating to 298 K": -1.2}, "PBE0-D3(BJ)_entropy_at_298_K_J_per_mol_K": -5, "ωB97M-V_Gibbs_energy_at_1_bar_kJ_per_mol": {"298 K": 131, "500 K": 131, "700 K": 131}, "D3(BJ)_dispersion's_part_of_PBE0's_value_kJ_per_mol": -0.5}, "saddle_in_PBE0-D3(BJ)": {"imaginary_wavenumber_cm⁻¹": 725, "breaking": [{"bond": "C–H", "length_Å": 1.725, "order": 0.38}, {"bond": "Mg–C", "length_Å": 2.242, "order": 0.1}], "forming": [{"bond": "Mg–H", "length_Å": 1.798, "order": 0.15}], "moving_hydrogen's_intrinsic_charge_e": -0.47, "centre's_intrinsic_charge_e": 1.47, "atoms_Å": "Mg 0.000 0.000 0.000; C -1.150 -0.062 3.151; C -1.647 0.023 1.739; C -1.709 -1.114 0.930; H -0.873 0.913 3.548; H -1.946 -0.487 3.771; H -0.288 -0.728 3.231; H -0.460 1.184 1.273; H -2.381 0.802 1.564; H -1.271 -2.042 1.282; H -2.460 -1.188 0.152; C 2.458 -2.159 0.022; C 1.938 -1.858 -1.374; C 1.393 -0.440 -1.514; H 2.891 -3.158 0.101; H 1.651 -2.102 0.766; H 3.225 -1.438 0.318; H 2.751 -2.042 -2.089; H 1.157 -2.585 -1.624; H 2.215 0.283 -1.439; H 0.952 -0.291 -2.505"}}, "rates": {"method": "Transition-state theory for this one path, with no tunnelling or recrossing. It's capped where the step or its reverse would outrun the collisions of hard spheres 5 Å across. It's the forward rate alone, in the high-pressure limit, so a small molecule at a reactor's pressure can be far slower, and a surface far faster. The rates aren't checked against measurements, and an error of 10 kJ/mol changes one 8-fold at 300 °C. The methods share their entropies, whose error can be tenfold too, and isn't in the spread.", "200 °C": {"log10_of_the_rate_per_s": {"ωB97M-V": -1.5, "PBE0-D3(BJ)": -0.8, "r²SCAN-D4": 0.9, "ωB97M(2)": -2.0, "CCSD(T)": -1.7}, "spread_across_methods_in_powers_of_ten": 3.0, "in_ωB97M-V": {"set_by": "the saddle", "ΔH_kJ_per_mol": 129, "log10_of_the_prefactor_of_exp(−ΔH/RT)_per_s": 12.8}}, "300 °C": {"log10_of_the_rate_per_s": {"ωB97M-V": 1.1, "PBE0-D3(BJ)": 1.7, "r²SCAN-D4": 3.1, "ωB97M(2)": 0.7, "CCSD(T)": 1.0}, "spread_across_methods_in_powers_of_ten": 2.4, "in_ωB97M-V": {"set_by": "the saddle", "ΔH_kJ_per_mol": 130, "log10_of_the_prefactor_of_exp(−ΔH/RT)_per_s": 12.9}}, "400 °C": {"log10_of_the_rate_per_s": {"ωB97M-V": 3.0, "PBE0-D3(BJ)": 3.5, "r²SCAN-D4": 4.7, "ωB97M(2)": 2.6, "CCSD(T)": 2.8}, "spread_across_methods_in_powers_of_ten": 2.1, "in_ωB97M-V": {"set_by": "the saddle", "ΔH_kJ_per_mol": 130, "log10_of_the_prefactor_of_exp(−ΔH/RT)_per_s": 13.0}}}, "species": [{"species": "Mg(nPr)2", "name": "dipropylmagnesium", "formula": "C6H14Mg", "spin": "singlet", "starts_relaxed": {"by the learned potential": 32, "by DFT, until clearly higher": 3}, "in_PBE0-D3(BJ)": {"bonds_to_the_centre": [{"ligand": "nPr", "count": 2, "distances_Å": {"Mg–C": 2.107}, "bond_order": 0.48, "relaxed_force_constant_N_per_m": 148, "ligand's_intrinsic_charge_e": -0.67}], "angles_degrees": {"C–Mg–C": [176]}, "centre's_charge_e": {"intrinsic": 1.34, "Bader": 1.53}, "dipole_moment_D": 0.34, "highest_filled_level_eV": -5.85, "orbital_gap_eV": 5.33, "zero_point_energy_kJ_per_mol": 482.8, "entropy_at_298_K_J_per_mol_K": 425, "strongest_harmonic_infrared_bands_[cm⁻¹,km/mol]": [[577, 87], [3003, 216], [3060, 61], [3078, 150], [3111, 68]], "atoms_Å": "Mg 0.000 0.000 0.000; C 0.930 -2.716 1.624; C -0.533 -2.356 1.827; C -1.147 -1.657 0.614; H 1.058 -3.345 0.739; H 1.549 -1.820 1.478; H 1.349 -3.253 2.478; H -1.081 -3.274 2.077; H -0.619 -1.716 2.713; H -2.182 -1.367 0.826; H -1.211 -2.369 -0.220; C 2.078 1.724 1.896; C 2.455 1.724 0.423; C 1.240 1.627 -0.501; H 2.947 1.837 2.548; H 1.584 0.786 2.186; H 1.384 2.537 2.122; H 3.039 2.631 0.219; H 3.139 0.890 0.234; H 1.562 1.575 -1.547; H 0.652 2.551 -0.424"}}, {"species": "MgH(nPr)", "name": "hydrido(propyl)magnesium", "formula": "C3H8Mg", "spin": "singlet", "starts_relaxed": {"by the learned potential": 32, "by DFT, until clearly higher": 2}, "in_PBE0-D3(BJ)": {"bonds_to_the_centre": [{"ligand": "H", "count": 1, "distances_Å": {"Mg–H": 1.712}, "bond_order": 0.53, "relaxed_force_constant_N_per_m": 145, "ligand's_intrinsic_charge_e": -0.61}, {"ligand": "nPr", "count": 1, "distances_Å": {"Mg–C": 2.102}, "bond_order": 0.46, "relaxed_force_constant_N_per_m": 150, "ligand's_intrinsic_charge_e": -0.67}], "angles_degrees": {"C–Mg–H": [180]}, "centre's_charge_e": {"intrinsic": 1.28, "Bader": 1.53}, "dipole_moment_D": 0.82, "highest_filled_level_eV": -6.34, "orbital_gap_eV": 5.84, "zero_point_energy_kJ_per_mol": 254.3, "entropy_at_298_K_J_per_mol_K": 331, "strongest_harmonic_infrared_bands_[cm⁻¹,km/mol]": [[300, 143], [313, 182], [588, 93], [1594, 309], [3007, 96]], "atoms_Å": "Mg 0.000 0.000 0.000; H -0.498 0.447 1.576; C 2.896 0.476 -1.618; C 2.105 -0.728 -2.101; C 0.595 -0.556 -1.937; H 3.970 0.362 -1.783; H 2.755 0.644 -0.542; H 2.575 1.386 -2.132; H 2.368 -0.914 -3.150; H 2.443 -1.616 -1.555; H 0.073 -1.468 -2.250; H 0.244 0.225 -2.625"}}, {"species": "propene", "name": "propene", "formula": "C3H6", "smiles": "C=CC", "spin": "singlet"}], "run_times": ["search over shapes, conformers and spins, with the learned potential OrbMol-v2, 3 runs (9 to 21 atoms): 18 to 84 s each on 4 vCPUs (AMD EPYC).", "PBE0-D3(BJ) relaxations and vibrations, in the DFT code (21 atoms): 230 s on 8 vCPUs (AMD EPYC).", "single points in four functionals, with PBE0's charges and bond orders, in the DFT code, 2 runs (21 atoms): 98 to 115 s each on 8 vCPUs (AMD EPYC, Intel Xeon).", "PBE0-D3(BJ) relaxations and vibrations, in the DFT code, 2 runs (9 to 12 atoms): 12 to 65 s each on 4 vCPUs (AMD EPYC).", "single points in four functionals, with PBE0's charges and bond orders, in the DFT code, 2 runs (9 to 12 atoms): 27 to 68 s each on 4 vCPUs (AMD EPYC).", "CCSD(T) in a triple-zeta basis, and MP2 in a quadruple-zeta one, in the DFT code, 2 runs (21 atoms): 336 to 412 s each on 16 vCPUs (AMD EPYC).", "CCSD(T) in a triple-zeta basis, and MP2 in a quadruple-zeta one, in the DFT code, 2 runs (9 to 12 atoms): 7 to 44 s each on 8 vCPUs (AMD EPYC).", "search for the saddle point, with the learned potential OrbMol-v2 (21 atoms): 560 s on 4 vCPUs (AMD EPYC).", "PBE0-D3(BJ) saddle search and vibrations, in the DFT code (21 atoms): 112 s on 8 vCPUs (AMD EPYC)."]}